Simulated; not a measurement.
{"material": "amorphous Hf₅₆Si₃₈Al₆ oxynitride with 43% N", "family": "amorphous high-κ oxides", "design": {"base": "Hf", "second": "Si", "second_percent": 38, "third": "Al", "third_percent": 6, "fourth": null, "fourth_percent": 0, "nitrogen": 43}, "nominal_atomic_percent": {"Al": 2.29, "Hf": 21.36, "N": 26.6, "O": 35.26, "Si": 14.5}, "method": "One cell of this glass, which learned potentials quenched from the melt and DFT then relaxed. One cell's values scatter about the glass's. Springs kept the hot anions from pairing. So fast a quench leaves more disorder than a real glass has, and the composition may really crystallise or unmix. VASP then calculated the cells in r²SCAN+rVV10 at one k-point, without spin. A cell counts as relaxed if no force is over 0.15 eV/Å. A learned potential proposes how the ions follow a strain or a field, and directions in which it slides are pinned. That can leave one cell's modulus a fifth too high. The moduli are Voigt's averages, an upper bound. Neighbours are counted within 1.32 times the cation's usual distance to its three nearest anions, and their means are over the cations. The mean bond length averages each kind of bond's median. The formation energy is from the elements' crystals and molecules, whose runs had their own cutoff and k-meshes, with no correction. The electrons' responses are plain r²SCAN's. The spectrum is of independent electrons on a finer mesh, with the empty bands raised by HSE06's shift. Tauc's line is fitted where α is 30,000 to 200,000 per cm, and no gap is given where it ends well below the cells' lowest transitions. The index is at 633 nm, from ε∞ in a finite field, with that spectrum's dispersion.", "check_against_measurements": {"summary": "Against measurements on dense films and bulk glasses of oxides and oxynitrides, this method's mean error, and its root-mean-square error in a change, were: density 1% low and 5% (45 cases); Young's modulus 18% low and 21% (29 cases); index 1% high and 3% (34 cases); dielectric constant κ 3% low and 37% (76 cases); Tauc gap 13% low and 23% (31 cases, and 1 with no value). Over amorphous materials of all sorts, they were 1% high and 2% for 50 bond lengths, and 1% high and 13% for 53 coordination numbers. No formation energy or thermal conductivity was compared.", "properties": {"density": {"bar": "met", "least_change_taken_as_resolved": "12%"}, "Young's modulus": {"bar": "missed, with an error in a change of 21% (23% among films), against a bar of 11% and 64% for predicting no change", "least_change_taken_as_resolved": "26%"}, "refractive index": {"bar": "missed, with an error in a change of 4.1% among films, against a bar of 3.5% and 19% for predicting no change", "least_change_taken_as_resolved": "7%"}, "dielectric constant κ": {"bar": "missed, with an error in a change of 37% (45% among films), against a bar of 15% and 90% for predicting no change", "least_change_taken_as_resolved": "57%"}, "Tauc gap": {"bar": "missed, with an error in a change of 23%, against a bar of 9% and 39% for predicting no change", "least_change_taken_as_resolved": "26%"}, "mean bond length": {"bar": "missed, with an error in a change of 2.7% among films, against a bar of 2% and 22% for predicting no change", "least_change_taken_as_resolved": "4%"}, "mean coordination number": {"bar": "missed, with an error in a change of 13% (15% among films), against a bar of 10% and 69% for predicting no change", "least_change_taken_as_resolved": "17%"}}}, "atoms_in_the_cell": {"Al": 3, "Hf": 21, "N": 27, "O": 36, "Si": 15}, "density_g_per_cm3": 7.107, "youngs_modulus_gpa": 174.083, "mean_coordination": 5.103, "mean_bond_length_angstrom": 1.982, "formation_energy_ev_per_atom": -2.529, "static_dielectric_constant": 15.199, "refractive_index": 2.154, "tauc_gap_ev": 3.891, "bulk_modulus_gpa": 140.757, "shear_modulus_gpa": 67.272, "electronic_dielectric_constant": 4.453, "hse06_gap_between_levels_at_gamma_ev": 3.809, "failures": [], "structure_from_the_learned_potential": {"cubic_cell_side_angstrom": 10.69, "positions_angstrom": {"Al": [[1.498, 10.115, 2.994], [5.356, 8.138, 0.355], [2.097, 1.617, 8.394]], "Hf": [[0.224, 6.4, 7.817], [6.916, 10.139, 3.595], [3.151, 6.344, 5.605], [7.307, 6.206, 2.301], [2.204, 4.161, 2.918], [4.577, 10.153, 5.41], [1.625, 4.494, 10.261], [8.116, 2.815, 4.846], [9.875, 2.571, 7.994], [1.699, 1.132, 5.397], [7.208, 0.052, 8.059], [9.76, 5.717, 4.963], [0.365, 8.232, 0.109], [0.937, 1.305, 0.655], [4.716, 2.951, 4.996], [8.964, 4.933, 10.063], [7.713, 1.46, 0.209], [6.512, 4.601, 7.992], [7.744, 7.91, 6.469], [4.567, 2.212, 10.125], [4.276, 0.979, 2.408]], "N": [[10.669, 4.407, 8.981], [9.255, 6.61, 6.711], [3.925, 8.222, 4.98], [0.692, 3.549, 1.202], [4.961, 9.728, 2.999], [8.679, 0.725, 4.029], [0.099, 7.427, 4.169], [9.675, 7.077, 9.68], [7.222, 7.867, 0.354], [1.147, 5.412, 6.203], [8.966, 5.426, 1.467], [2.54, 6.013, 3.597], [3.176, 8.69, 8.53], [4.493, 6.737, 10.197], [1.047, 8.151, 6.803], [4.639, 5.049, 5.041], [1.87, 3.087, 4.705], [5.779, 2.042, 1.196], [4.773, 7.31, 2.003], [5.805, 4.941, 1.502], [4.084, 3.025, 2.994], [9.254, 9.237, 5.771], [7.639, 5.737, 4.323], [9.186, 3.022, 3.025], [6.561, 3.666, 6.096], [7.618, 8.73, 8.347], [9.811, 3.621, 5.898]], "O": [[1.91, 0.077, 7.288], [3.666, 6.163, 7.611], [0.594, 1.091, 3.019], [1.254, 10.062, 1.205], [1.824, 6.532, 9.464], [2.366, 8.502, 2.883], [5.668, 1.027, 4.353], [6.218, 1.167, 9.419], [1.303, 2.669, 7.156], [3.706, 1.397, 6.012], [0.597, 1.531, 9.393], [10.403, 1.039, 6.246], [8.697, 1.003, 9.066], [0.979, 6.893, 1.474], [2.88, 0.346, 3.816], [5.238, 3.75, 9.156], [6.527, 3.296, 3.572], [3.023, 1.425, 0.912], [7.393, 10.424, 1.491], [3.543, 0.732, 9.065], [8.205, 3.666, 8.393], [9.586, 9.025, 1.103], [5.195, 10.194, 7.509], [9.6, 1.078, 1.215], [0.195, 4.923, 3.323], [6.539, 9.377, 5.423], [3.135, 4.903, 1.016], [5.026, 9.639, 10.237], [0.879, 9.912, 4.688], [7.387, 6.025, 9.223], [7.934, 1.016, 6.424], [7.689, 8.322, 2.872], [6.403, 6.282, 6.659], [8.346, 3.228, 0.211], [2.701, 3.05, 9.453], [0.724, 9.388, 9.221]], "Si": [[9.69, 1.449, 2.829], [0.139, 8.6, 5.404], [1.647, 9.258, 7.912], [8.031, 7.554, 9.517], [0.892, 3.782, 5.922], [9.989, 4.22, 2.13], [1.357, 7.075, 3.051], [3.387, 7.001, 8.947], [5.616, 3.429, 2.227], [4.45, 5.896, 1.021], [8.046, 8.924, 1.372], [4.251, 9.939, 8.857], [9.177, 0.198, 5.608], [4.045, 8.266, 3.24], [6.298, 5.261, 5.333]]}}, "structure_relaxed_by_dft": {"cubic_cell_side_angstrom": 10.674, "positions_angstrom": {"Al": [[1.507, 10.093, 2.984], [5.349, 8.135, 0.364], [2.094, 1.626, 8.371]], "Hf": [[0.222, 6.387, 7.798], [6.917, 10.122, 3.599], [3.131, 6.329, 5.601], [7.276, 6.213, 2.305], [2.197, 4.143, 2.899], [4.57, 10.136, 5.398], [1.626, 4.496, 10.237], [8.094, 2.781, 4.848], [9.858, 2.565, 7.984], [1.698, 1.13, 5.38], [7.194, 0.06, 8.023], [9.728, 5.702, 4.938], [0.384, 8.2, 0.097], [0.937, 1.286, 0.64], [4.696, 2.937, 4.996], [8.936, 4.928, 10.047], [7.708, 1.45, 0.196], [6.497, 4.596, 7.992], [7.715, 7.883, 6.453], [4.558, 2.208, 10.11], [4.274, 0.966, 2.402]], "N": [[10.646, 4.408, 8.967], [9.244, 6.594, 6.693], [3.918, 8.198, 4.983], [0.68, 3.541, 1.19], [4.952, 9.714, 3.051], [8.689, 0.701, 4.005], [0.105, 7.418, 4.154], [9.656, 7.065, 9.665], [7.214, 7.865, 0.355], [1.134, 5.412, 6.182], [8.94, 5.431, 1.485], [2.55, 5.992, 3.58], [3.167, 8.687, 8.521], [4.471, 6.744, 10.192], [1.057, 8.139, 6.779], [4.618, 5.035, 5.056], [1.894, 3.089, 4.701], [5.779, 2.027, 1.19], [4.798, 7.294, 2.008], [5.8, 4.928, 1.501], [4.086, 3.008, 2.99], [9.236, 9.21, 5.763], [7.611, 5.758, 4.329], [9.175, 3.015, 3.031], [6.558, 3.659, 6.088], [7.592, 8.72, 8.327], [9.791, 3.618, 5.883]], "O": [[1.905, 0.086, 7.269], [3.621, 6.152, 7.607], [0.616, 1.099, 2.994], [1.262, 10.031, 1.197], [1.804, 6.541, 9.468], [2.376, 8.481, 2.879], [5.671, 1.025, 4.359], [6.2, 1.17, 9.385], [1.298, 2.67, 7.132], [3.702, 1.39, 6.013], [0.589, 1.536, 9.365], [10.391, 1.036, 6.232], [8.682, 0.997, 9.036], [0.996, 6.861, 1.46], [2.881, 0.349, 3.817], [5.227, 3.767, 9.172], [6.522, 3.298, 3.575], [3.012, 1.429, 0.916], [7.394, 10.412, 1.498], [3.525, 0.737, 9.052], [8.189, 3.661, 8.391], [9.593, 8.986, 1.117], [5.185, 10.185, 7.505], [9.591, 1.077, 1.201], [0.203, 4.911, 3.321], [6.539, 9.356, 5.425], [3.138, 4.879, 1.009], [5.003, 9.646, 10.254], [0.861, 9.909, 4.664], [7.361, 6.024, 9.205], [7.925, 1.031, 6.383], [7.68, 8.313, 2.877], [6.379, 6.267, 6.661], [8.34, 3.221, 0.232], [2.696, 3.056, 9.422], [0.707, 9.383, 9.201]], "Si": [[9.686, 1.448, 2.817], [0.14, 8.589, 5.389], [1.64, 9.252, 7.895], [8.015, 7.553, 9.5], [0.893, 3.781, 5.902], [9.967, 4.212, 2.124], [1.361, 7.053, 3.041], [3.371, 7.006, 8.942], [5.616, 3.416, 2.22], [4.449, 5.881, 1.02], [8.049, 8.911, 1.374], [4.244, 9.935, 8.853], [9.177, 0.185, 5.585], [4.051, 8.235, 3.245], [6.277, 5.245, 5.33]]}}, "run_times": ["melt and quench on the learned potential PET-MAD-S 1.6 (with VASP's single points, to correct its pressure), 6 runs (97 to 102 atoms): 8,174 to 8,925 s each on 4 vCPUs (AMD EPYC).", "r²SCAN+rVV10 relaxation in VASP, 6 runs (97 to 102 atoms): 287 to 894 s each on 16 vCPUs (AMD EPYC).", "r²SCAN response to a field in VASP, 4 runs (97 to 102 atoms): 1,320 to 1,897 s each on 16 vCPUs (AMD EPYC).", "r²SCAN+rVV10 force constants in VASP, 4 runs (97 to 102 atoms): 493 to 638 s each on 16 vCPUs (AMD EPYC, Intel Xeon).", "r²SCAN+rVV10 elastic constants in VASP, 6 runs (97 to 102 atoms): 904 to 1,800 s each on 16 vCPUs (AMD EPYC).", "HSE06 levels in VASP, 4 runs (97 to 102 atoms): 133 to 344 s each on 16 vCPUs (AMD EPYC, Intel Xeon).", "r²SCAN optical spectrum in VASP, 4 runs (97 to 102 atoms): 573 to 689 s each on 16 vCPUs (AMD EPYC)."]}